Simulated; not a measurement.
{"formula": "NaNpSn2I8", "space_group": "P2/m", "property": "magnetic ground state among collinear orders", "method": {"name": "r²SCAN+U (U = 1 eV on Np)", "program": "dft", "known_error": "Our tests don't give its error for the magnetic order of a compound of Np or Pu, and it can choose the wrong order, or give one to a crystal that really has none."}, "notes": ["The moments are spins alone, and a site's is that within a sphere whose radius is about 0.4 of its atom's shortest bond.", "The values with spin–orbit coupling rest on a further run, with no atom moved and the spins started along c. All the others leave it out. A small change in an actinide's spin doesn't show that the coupling matters little.", "The moments on neptunium are the spins alone, without the orbital moment, which opposes the spin and is usually as large or larger. The real moments on neptunium, and their order, may be quite different, or they may vanish.", "With spin–orbit coupling a gap in r²SCAN+U is usually too narrow, so it needn't be nearer the real one than the gap without."], "caution": "Some of these results are doubtful; see the notes after them.", "structure": {"cell": {"a": 7.293, "b": 9.213, "c": 7.726, "beta": 91.04}, "sites": [["Na", "1a", 0, 0, 0], ["Np", "1b", 0, 0.5, 0], ["Sn", "2l", 0.5, 0.2415, 0.5], ["I", "2m", 0.2598, 0, 0.6505], ["I", "2n", 0.2409, 0.5, 0.6671], ["I", "4o", 0.2496, 0.2531, 0.1541]], "relaxed_in": "r²SCAN+U (U = 1 eV on Np)", "starting_structure": "a calculated one from the Alexandria database"}, "values": {"magnetic_order": "ferromagnetic", "kind_of_order_is_decided_in_this_method": false, "net_moment_μB_per_formula_unit": 4.0, "magnetisation_T": 0.09, "site_moments_μB": {"Np": 3.86}, "with_spin_orbit": {"sizes_of_spin_moments_μB": {"Np": 3.74}, "net_spin_moment_μB_per_formula_unit": 3.89}, "without_it_on_the_same_k_points": {"sizes_of_spin_moments_μB": {"Np": 3.86}, "net_spin_moment_μB_per_formula_unit": 4.0}, "list_of_orders": [{"order": "parallel spins", "energy_meV_per_magnetic_atom": 0}, {"order": "spins opposed in none of the Np–Np pairs at 7.29 Å, none at 7.73 Å and all at 9.21 Å", "energy_meV_per_magnetic_atom": 0.1}, {"order": "spins opposed in all of the Np–Np pairs at 7.29 Å, all at 7.73 Å and all at 9.21 Å", "energy_meV_per_magnetic_atom": 0.1}, {"order": "spins opposed in all of the Np–Np pairs at 7.29 Å, all at 7.73 Å and none at 9.21 Å", "energy_meV_per_magnetic_atom": 0.1}]}, "ground_state": {"method": "r²SCAN+U", "program": "dft", "energy_above_hull_meV_per_atom": 34}, "notes_on_the_results": {"notes": ["By their coarse meshes of k-points, the list's energies can be several meV off.", "The magnetic order is undecided, since the lowest states are too close to rank with confidence. One of them has opposed spins and no net moment, and the values are for another. The spins lie 7.3 Å or more apart and hardly couple, so they would be paramagnetic at all but the lowest temperatures.", "This is the lowest state found from eight collinear starts. The list's distances and energies, per Np, are from rougher runs with fewer k-points, on the structure relaxed from parallel spins. With the full k-points, and relaxed only where that promised a gain, the best other state lies within 0.1 meV per Np of it. In the rougher runs, an opposed order at +0.3 meV per Np has a gap in r²SCAN+U that is 0.20 eV wider than parallel spins'. The list leaves out further states, from +0.2 up.", "The electrons with a U may settle in several states, and this is the lowest that a search found in this cell."]}}